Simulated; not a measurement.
{"formula": "GeS2", "space_group": "I-42d", "property": "point defect", "of": {"defect": "P on S's site"}, "method": {"name": "r²SCAN supercell at one k-point, searched from several starting structures in PBEsol, corrected for its size, and set against HSE06's band edges", "program": "VASP 6.6.1, with our DFT code for the band edges and the permittivity, and pydefect 0.10.1 for the correction", "known_error": "Twenty-four acceptors' levels were 0.26 eV from measured ones on average, and mostly too deep; formation energies were 0.5 eV off for Schottky and Frenkel pairs, nearly all in halides, and a like calculation of neutral oxygen vacancies was 0.8 eV off."}, "notes": ["Charges from +3 to −1 were calculated, in a supercell of 48 atoms whose images lie 11.4 Å apart. There, at one mean-value k-point, away from Γ, VASP relaxed 14 defect structures with PBEsol, and then, with r²SCAN, the best at each charge that the defect held. A relaxation stops, often at its first step in the second functional, once it is predicted to gain under 4 meV more in the first or 8 meV in the second, and that gain is counted. One that runs out of steps may have up to 50 meV left. The size correction (after Kumagai and Oba) uses a static permittivity of 7.5 to 9.0 by axis.", "The remaining notes are on the crystal's structure and ground state.", "The measured crystal that matches it was made under high pressure, and may be only metastable at normal pressure.", "A real form can lie above another if it is made at high pressure or temperature. DFT can also misrank two forms, as r²SCAN puts rutile above anatase, and hcp Co above bcc.", "The gap in r²SCAN is typically 20 to 30% too narrow, by our tests."], "caution": "Some of these results are doubtful; see the notes after them.", "values": {"host_band_gap_eV": 3.7, "stable_charges": [3, 1, 0, -1], "transition_levels": [{"charges": "+3/+1", "above_valence_band_eV": 0.36, "below_conduction_band_eV": 3.34}, {"charges": "+1/0", "above_valence_band_eV": 0.72, "below_conduction_band_eV": 2.98}, {"charges": "0/-1", "above_valence_band_eV": 1.91, "below_conduction_band_eV": 1.79}], "formation_energy_with_fermi_level_at_valence_band_top_eV": {"+3": -0.19, "+2": 0.93, "+1": 0.52, "0": 1.24, "-1": 3.15}, "formation_energy_with_fermi_level_in_mid_gap_eV": 1.24, "growth_for_these_energies": {"favours_the_defect": "most", "chemical_potentials_from_elements_at_0_K_eV": {"P": -0.1, "S": -0.59}, "in_equilibrium_with": ["solid GePS (structure by analogy)"]}, "unpaired_electrons": {"+3": 0, "+1": 0, "0": 1, "-1": 0}, "capture_of_a_carrier": {"charge_before": -1, "captures": "hole", "zero_phonon_line_eV": 1.91, "relaxation_energy_eV": 0.34, "mean_phonon_energy_meV": 43, "huang_rhys_factor": 7.9, "classical_barrier_to_nonradiative_capture_eV": 1.82, "emission_peak_if_radiative_eV": 1.57, "emission_width_at_300_K_eV": 0.34}}, "structure": {"cell": {"a": 5.676, "c": 9.018}, "sites": [["Ge", "4a", 0, 0, 0], ["S", "8d", 0.2283, 0.25, 0.125]], "relaxed_in": "r²SCAN", "starting_structure": "a measured one from the Crystallography Open Database"}, "ground_state": {"method": "r²SCAN", "program": "our DFT code", "energy_above_hull_meV_per_atom": 7, "magnetic_order": "none"}, "notes_on_the_results": {"notes": ["Aligned by the mean electrostatic potential, HSE06's valence-band top lies 0.39 eV below r²SCAN's, and its conduction-band bottom 0.32 eV above r²SCAN's, whose gap is 2.99 eV with the supercell's settings. Unless it is said below, a deep level stays put while those edges move, so its depth changes by that edge's shift.", "The level (+3/+1) takes more than one electron at once (negative U), and there the charge +2 lies 0.76 eV higher.", "At a charge of −1, it has 2 Ge at 2.23 Å, where S had 2 Ge at 2.23 Å. At a charge of 0, with one unpaired electron and 73% of the atoms' spin on one P, it has 2 Ge at 2.32 Å, where S had 2 Ge at 2.23 Å. At a charge of +1, it has 1 S at 2.21 Å and 2 Ge at 2.38 to 2.55 Å, where S had 2 Ge at 2.23 Å, and lies 0.7 Å off the site, and one S atom has moved 1.2 Å towards the defect's site. At a charge of +3, it has 2 S at 2.19 to 2.22 Å and 1 Ge at 2.35 Å, where S had 2 Ge at 2.23 Å (of which 1 Ge is now 4.23 Å away), and lies 1.6 Å off the site, and one Ge atom has moved 0.8 Å away from the defect's site.", "At a charge of −1 the defect can capture a hole from the valence-band top, which frees 1.91 eV. The atoms then move, by 2.0 amu^½ Å in mass-weighted distance, and give 0.34 eV to phonons, so the emission peaks at 1.57 eV. Of that relaxation, 0.12 eV is the correction for the cell's size, mostly for the ions' polarisation beyond it. The motion and its forces are only those within the cell. By the forces that set off that motion, the phonons' mean energy is 43 meV, and so the Huang–Rhys factor is 7.9. That makes the band 0.28 eV wide at half its height in the cold, and 0.34 eV at 300 K. The two states' parabolas cross 1.8 eV up, which is the classical barrier to capture without light. Any error in HSE06's gap passes into these energies. Stiff modes rule the phonons' mean energy, so the Huang–Rhys factor is a lower bound. In our tests in GaN, this method's emission peaks were 0.15 to 0.9 eV too low.", "At a charge of +3 at least one starting structure didn't settle, or rearranged the whole cell, and is left out.", "With the Fermi level less than 0.06 eV above the valence-band top, or less than 0.55 eV below the conduction-band bottom, its energy is below zero, so it would form until it had pushed the Fermi level back.", "The size correction reaches 1.7 eV, so the energy at a charge of +3 is less sure. The level (+3/+1) lies inside r²SCAN's own valence band, and would leave the gap if it moved with that edge to HSE06's. Only the nearest neighbours are listed, so longer bonds may be left out. HSE06 often makes so wide a gap too narrow, by a few tenths of an eV or, in the widest, by over 2 eV, so levels may lie further from one edge or both than is given, and one just inside the true gap may be missed. The edges' error also passes into the formation energies of charged states, and of those with a shallow or localised carrier.", "The remaining notes are on the crystal's structure and ground state.", "Its volume ends 6% larger than in the measured structure from which it began, which is beyond the usual error.", "The crystal lies 7 meV per atom above another structure of this formula, a measured one (COD 2106673) in space group P2_1/c, whose strongest bonds, judged by their lengths, form layers."]}, "run_times": {"this_property": ["Our DFT code, r²SCAN single point (6 atoms, 75 k-points): 5 s on 4 vCPUs (AMD EPYC).", "Our DFT code, HSE06 single point with band energies (6 atoms, 75 k-points, bands at 7 k-points): 40 s on 16 vCPUs (AMD EPYC).", "Our DFT code, r²SCAN single point with band energies (6 atoms, 5×5×5 k-mesh, bands at 4 k-points): 6 s on 4 vCPUs (AMD EPYC).", "Our DFT code, r²SCAN DFPT Γ-point phonons, permittivity and Born charges with their ground state (6 atoms, 75 k-points, further k-points of its own for the field's response): 14 s on 16 vCPUs (AMD EPYC).", "pydefect, finite-size charge corrections, 16 runs: 1 to 3 s each on 4 vCPUs (AMD EPYC), summing to 30 s.", "Its runs, timed or not, include those on the perfect crystal, and any on an element, but not those behind its hull of competing phases."]}}